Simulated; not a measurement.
{"film": "amorphous In–Zn oxide (In:Zn = 1:3)", "defect": "two H in an oxygen vacancy", "series": "Pairs of H in oxygen vacancies in amorphous In–Zn oxide (In:Zn = 1:3), from site to site", "method": "Plane-wave PAW DFT in our DFT code, at the one k-point (¼, ¼, ¼) and at the film's own fixed lattice. r²SCAN found the structures, with the middle of a smooth cutoff at 330 eV in the searches and then at 540 eV. HSE06, DD-PBE0 and HISS are single points at those structures, at 510 eV. DD-PBE0 has 1/ε∞ = 0.252 of exact exchange, by the film's calculated ε∞, and HISS is a double range-separated hybrid. An even number of electrons was relaxed without spin, and then tested for a lower magnetic state in r²SCAN, but in the hybrids only at saddles with a narrow gap. \"HSE06, relaxed\" is no single point, but has each structure converged again in HSE06. At each charge DFT relaxed starting structures about the site, and for a full shell that stayed there a learned potential proposed more. The lowest form at the site was taken, which needn't be the lowest in the cell. Where hops were searched, it then settled, step by step, into any lower minimum that it reaches with its electrons kept, either over less than 0.2 eV or, if that minimum is no hop away, by a way no higher than its lowest hop. Values are for the settled form unless they say otherwise. At charge 0 only forms with both H on metals were searched, and others may lie lower. At +2, which was searched less widely, the pair is H₂, or one H on metal with a hydroxyl near it. A formation energy has the Fermi level at the conduction edge, counts O from ½O₂ and H from ½H₂ at rest, and has Kumagai and Oba's correction for a charge's images. A level (q/q′) is the Fermi level at which those charges tie. Levels are counted from the same method's conduction edge in the perfect cell, with its atoms at rest, so a negative one is in the gap and a positive one in the band. That edge is at Γ, from a 2×2×2 mesh. Electrons that spread over more than a quarter of the atoms are the band's, and give no value. Atoms' shares and charges, lengths and harmonic wavenumbers are r²SCAN's. A free energy adds the ideal gas and three modes for each atom that comes or goes, and no other change in the film's vibrations or edges. To see whether the glass itself had relaxed, each full shell's form was undone, with any missing O put back in the best of up to 25 holes. A form one hop away wasn't, and may include such a gain. It's the end of one of the lowest few hops, and others may end lower. In, Ga and Zn count as bonded to O within 2.65, 2.35 and 2.5 Å, and to H within 2.45, 2.2 and 2.25. A bond to O is broken or made if it passes that by 0.15 Å on both sides. Coordinates are in Å from the O, the vacant site, the H or the middle of two H.", "film's_making": "The film is modelled by 7 cubic, periodic and stoichiometric cells of 153 atoms, with no surface and no hydrogen of their own. A learned potential cooled each from a melt, at 30 K/ps from 1,900 to 700 K, at no pressure. Most compositions were cooled more slowly, but those like this one then tend to crystallise. 3 more of this film's cells were dropped for beginning to crystallise. r²SCAN relaxed the cells to zero pressure, though a cube keeps a shear stress of about 1 GPa, and aged them: it put a vacancy (neutral, and +2) or a proton at each O, or a hydride beside each metal atom, relaxed, undid that and relaxed again, and kept any form that was over 0.04 eV lower with no O–O or metal–metal bond. A wider search can still find lower ones. A sputtered or ALD film isn't made so, and its structure may differ.", "known_errors": "At 34 sites r²SCAN's search was repeated with twice the effort and another seed. Of their 60 forms, 49 kept their energy within 0.05 eV. Seven came out lower, by up to 0.4 eV (about 30% of r²SCAN's gap), and four higher, by up to 0.75. Forms in five compositions were relaxed again in cells eight times as large, in r²SCAN at the lower cutoff and with no new search. Some bare vacancies then gave their electrons to the band, and fell by 0.4 to 1.5 eV (30% of r²SCAN's gap or more), so the small cell can hold forms that a film wouldn't. They were all three neutral ones whose filled level lay within 0.3 eV of the conduction edge, three of 13 from there to 0.7, and seven of nine at +1 within 0.6, but none of 13 deeper forms. With electrons kept at the defect, 39 levels moved by 0.05 eV (root mean square; 4% of that gap), and 81 formation energies by 0.06, but 20 others, in which more than five atoms move over 0.5 Å, by 0.18 (15%). At the same structures, 16 r²SCAN levels differed in VASP by 0.04 eV, and 40 formation energies by 0.07 (root mean squares; 3 and 5% of the gap). From each method's conduction edge, 29 levels lay on average 0.57 eV higher in r²SCAN than in the RPA with G₀W₀'s edge, and 0.40 higher in HSE06 (19 and 14% of G₀W₀'s gap). DD-PBE0's and HISS's differed from the RPA's by 2 and 5% of it (root mean squares), though their gaps are 17% wider.", "lab_check": "We found no measured thermodynamic level or formation energy of this defect in an amorphous film, so those and their trends with composition are unchecked. HSE06's gap of amorphous InGaZnO₄ is 21% under measured ones, and DD-PBE0's and HISS's are 8 to 9% over.", "cell": {"atoms": "In18 Zn54 O81", "side_Å": 12.42, "film's_density_g/cm³": 6.03}, "site": "cell 7, site 131 (InZn3), an O that was chosen at random, apart from its cell's others", "that_O_in_the_perfect_film": {"its_metals_(and_how_many_O_each_has)": "Zn at 1.98 Å (4 O), Zn at 2.03 Å (5 O), Zn at 2.04 Å (4 O), In at 2.06 Å (5 O)", "Bader_charge_e": -1.28, "electron's_potential_energy_over_the_mean_at_O_eV": 0.02, "atoms_within_3.5_Å_xyz": "O 0.00 0.00 0.00; Zn -0.93 1.66 0.57; Zn 0.70 -0.17 -1.89; Zn 1.88 0.29 0.74; In -1.01 -1.70 0.56; O 2.16 1.06 -1.02; O 0.10 -1.83 2.29; O 0.56 2.95 0.51; O -0.17 -2.00 -2.43; O -2.72 -1.42 -0.74; O -1.73 1.32 2.31; O -2.21 2.10 -0.90; O 0.04 1.49 -2.92; O 2.88 -1.37 1.04; In 1.14 2.82 -1.49"}, "cell's_gap_eV": {"r²SCAN": 0.84, "HSE06": 1.93, "DD-PBE0": 2.64, "HISS": 2.81, "HSE06, relaxed": 1.99}, "calculated_static_permittivity_in_the_correction": 13.3, "charges": [{"charge": "+2", "starting_structures": "31, of which 3 went to another place or bonding", "hydrogen_is": "one H on metal and a hydroxyl", "hydrogen": [{"nearest_O_Å": 2.572, "its_metals": "In at 1.81 Å (4 O), Zn at 1.94 Å (3 O), Zn at 2.20 Å (4 O)", "other_H_Å": 2.927, "Bader_charge_e": -0.42}, {"nearest_O_Å": 0.969, "next_O_Å": 2.34, "between_those_O_Å": 3.1, "nearest_O's_metals": "Zn at 2.12 Å (4 O), In at 2.21 Å (6 O), In at 2.27 Å (4 O)", "other_H_Å": 2.927, "Bader_charge_e": 0.57}], "from_the_chosen_site_Å": 1.16, "film's_change": {"furthest_move": "O by 1.18 Å", "move_over_0.5_Å": "3 O and 1 Zn", "bonds_broken": "1 In–O and 1 Zn–O", "bonds_made": "1 In–O and 3 Zn–O"}, "atoms_within_3.5_Å_xyz": "O 0.82 -0.76 0.80; H -0.34 0.18 -1.41; H 0.34 -0.18 1.41; In -0.77 -1.42 -0.68; Zn -0.80 1.87 -0.57; O -1.43 1.33 1.18; Zn 2.37 0.32 -0.18; O -1.92 -1.96 1.00; Zn -1.97 -0.36 2.17; O 2.07 0.87 -1.98; O 0.82 2.97 -0.61; Zn 0.96 -0.19 -3.15; O -2.59 -1.35 -1.86; Zn 1.50 2.55 1.82; O -0.08 -3.35 -1.01", "H's_wavenumbers_cm⁻¹": [3674, 1486, 828, 744, 681, 635], "formation_energy_eV": {"r²SCAN": 1.54, "HSE06": 1.68, "DD-PBE0": 2.3, "HISS": 2.44, "HSE06, relaxed": 1.74}, "of_which_the_images'_correction_in_r²SCAN_eV": 0.41, "to_add_for_a_free_energy_eV": {"for its O, against 0.2 bar of O₂": {"100 °C": -0.39}, "for its H, against 0.05 bar of H₂": {"100 °C": 0.73}, "note": "Those two gases can't be in equilibrium together. In H₂, water sets a far lower potential for O, which wasn't calculated."}}, {"charge": "+1", "starting_structures": "3, of which 2 gave electrons to the conduction band", "hydrogen_is": "two H on metals", "hydrogen": [{"nearest_O_Å": 2.558, "its_metals": "In at 1.83 Å (4 O), Zn at 1.86 Å (3 O)", "other_H_Å": 2.701, "Bader_charge_e": -0.44}, {"nearest_O_Å": 2.326, "its_metals": "Zn at 1.80 Å (3 O), Zn at 1.81 Å (4 O)", "other_H_Å": 2.701, "Bader_charge_e": -0.22}], "from_the_chosen_site_Å": 1.11, "film's_change": {"furthest_move": "Zn by 0.73 Å", "move_over_0.5_Å": "1 Zn and 2 O", "bonds_broken": "1 Zn–O", "bonds_made": "1 In–O and 2 Zn–O"}, "formation_energy_eV": {"r²SCAN": 4.28, "HSE06": 4.67, "DD-PBE0": 4.99, "HISS": 5.31}, "of_which_the_images'_correction_in_r²SCAN_eV": 0.1}, {"charge": "0", "starting_structures": "39", "hydrogen_is": "two H on metals", "hydrogen": [{"nearest_O_Å": 2.581, "its_metals": "In at 1.82 Å (4 O), Zn at 1.93 Å (3 O), Zn at 2.22 Å (4 O)", "other_H_Å": 2.614, "Bader_charge_e": -0.44}, {"nearest_O_Å": 2.515, "its_metals": "Zn at 1.69 Å (3 O), Zn at 1.81 Å (4 O)", "other_H_Å": 2.614, "Bader_charge_e": -0.44}], "from_the_chosen_site_Å": 1.01, "film's_change": {"furthest_move": "Zn by 0.73 Å", "move_over_0.5_Å": "1 Zn and 2 O", "bonds_broken": "1 Zn–O", "bonds_made": "1 In–O and 2 Zn–O"}, "atoms_within_3.5_Å_xyz": "H -0.59 -0.34 -1.12; H 0.59 0.34 1.12; Zn -1.05 1.36 -0.35; Zn 1.92 0.06 0.11; In -1.12 -1.94 -0.43; O -1.87 1.00 1.37; O 1.77 0.49 -1.77; O 0.05 -2.25 1.25; O 0.45 2.61 -0.48; Zn 1.09 1.94 1.81; Zn 0.65 -0.60 -2.93; Zn -2.25 -0.77 2.24; O 2.87 -1.66 0.13; O 2.81 1.51 1.08; O -2.16 1.72 -1.95", "H's_wavenumbers_cm⁻¹": [1467, 1350, 1042, 701, 680, 562], "formation_energy_eV": {"r²SCAN": 3.63, "HSE06": 3.47, "DD-PBE0": 3.46, "HISS": 3.58, "HSE06, relaxed": 3.46}, "a_lower_form_one_hop_away": {"hop": "H moves among the metals", "barrier_in_r²SCAN_eV": 0.56, "formation_energy_eV": {"r²SCAN": 3.51, "HSE06": 3.37, "DD-PBE0": 3.36, "HISS": 3.45, "HSE06, relaxed": 3.37}}, "to_add_for_a_free_energy_eV": {"for its O, against 0.2 bar of O₂": {"100 °C": -0.39}, "for its H, against 0.05 bar of H₂": {"100 °C": 0.59}, "note": "Those two gases can't be in equilibrium together. In H₂, water sets a far lower potential for O, which wasn't calculated."}}], "level_(+2/0)_from_the_conduction_edge_eV": {"r²SCAN": 1.05, "HSE06": 0.89, "DD-PBE0": 0.58, "HISS": 0.57, "HSE06, relaxed": 0.86}, "that_level_with_the_lower_forms_one_hop_away_eV": {"r²SCAN": 0.98, "HSE06": 0.84, "DD-PBE0": 0.53, "HISS": 0.5, "HSE06, relaxed": 0.82}, "stable_charge_at_the_conduction_edge,_before_any_hop": {"r²SCAN": "+2", "HSE06": "+2", "DD-PBE0": "+2", "HISS": "+2", "HSE06, relaxed": "+2"}, "those_methods_agree_on_it": true, "formation_energy_of_this_site's_vacancy_with_no_H,_before_any_settling_elsewhere,_by_charge_eV": {"+2": {"r²SCAN": 2.19, "HSE06": 2.4, "DD-PBE0": 3.03, "HISS": 3.36, "HSE06, relaxed": 2.45}, "0": {"r²SCAN": 3.24, "HSE06": 3.04, "DD-PBE0": 3.07, "HISS": 3.43, "HSE06, relaxed": 3.04}}, "energy_of_filling_it_from_H₂,_for_each_H,_with_electrons_at_the_conduction_edge_eV": {"from charge 0 to 0": {"r²SCAN": 0.2, "HSE06": 0.21, "DD-PBE0": 0.2, "HISS": 0.08, "HSE06, relaxed": 0.21}, "from charge +2 to 0": {"r²SCAN": 0.72, "HSE06": 0.53, "DD-PBE0": 0.21, "HISS": 0.11, "HSE06, relaxed": 0.51}}, "notes": ["At charge +1, in relaxed HSE06, the electrons lie in the conduction band, so there is no value.", "At charge +1, the program warns of gap_may_close in relaxed HSE06.", "At charge +1, relaxing in HSE06 led to another structure, with a move of 1.2 Å, so that has no value."], "note_on_the_runs": "A run of rough relaxations has up to four, with the time of all and the steps of the longest.", "run_times": ["rough r²SCAN relaxations of a search, in our DFT code, 30 runs (153 to 154 atoms): 55 to 591 s each on 8 vCPUs (AMD EPYC).", "relaxations with a learned potential, and not DFT, 2 runs (154 atoms): 6 to 7 s each on one shared H100.", "r²SCAN relaxation and single point, in our DFT code, 5 runs (153 to 154 atoms): 184 to 289 s each on 8 vCPUs (AMD EPYC).", "single points in HSE06, DD-PBE0, HISS, with the search for lower states, in our DFT code, 4 runs (153 to 154 atoms): 34 to 88 s each on one H200.", "HSE06 relaxation and single point, in our DFT code, 4 runs (153 to 154 atoms): 20 to 54 s each on one H200.", "r²SCAN force constants by finite differences, in our DFT code, 3 runs (153 to 154 atoms): 171 to 606 s each on 8 vCPUs (AMD EPYC).", "the molecule O₂ in each method, in our DFT code (2 atoms): 72 s on one H200.", "the molecule H₂ in each method, in our DFT code (2 atoms): 55 s on one H200.", "rough r²SCAN relaxations of a search, in our DFT code (153 atoms): 7 s on one H200.", "r²SCAN relaxation and single point, in our DFT code (153 atoms): 12 s on one H200.", "single points in r²SCAN, HSE06, DD-PBE0, HISS, with the search for lower states, in our DFT code (153 atoms): 113 s on one H200.", "single points in HSE06, with the search for lower states, in our DFT code (153 atoms): 38 s on one H200."]}